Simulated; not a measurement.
{"formula": "CuZn2GaSe4", "space_group": "I-42m", "property": "shifts of the vibrations at Γ with pressure", "method": {"name": "harmonic modes at Γ, from force constants by perturbation theory in r²SCAN, in cells with 2% less and more volume, with the shape and atoms relaxed", "program": "The DFT code, with our own scripts for the modes and their slopes", "known_error": "In our tests on 14 insulators without moments, half of 62 measured slopes, all under 10 cm⁻¹ per GPa, were met within 0.4, and nine in ten within 1.1."}, "notes": ["A Grüneisen parameter is −d ln ν/d ln V, and a slope is that times the frequency over the bulk modulus, both at zero pressure and 0 K.", "In our tests, two codes' Grüneisen parameters differed by up to 0.15 for lines above 170 cm⁻¹, and mostly by up to 0.4 for those from 90 to 150, and none under 90 was compared. For a line near 90 cm⁻¹ that pressure softens fast, they were −5.9 and −4.4.", "Polar modes are taken at their transverse frequencies.", "The remaining notes are on the crystal's structure and ground state.", "r²SCAN puts Cu's and Ag's filled d levels too high, so such a compound's gap is typically 0.6 to 1.1 eV too narrow, and can close."], "values": {"highest_mode_slope_cm-1_per_GPa": 5.4, "highest_mode_gruneisen_parameter": 1.5, "least_gruneisen_parameter_of_modes_from_50_cm-1": -1.1, "modes": [{"frequency_cm-1": 68, "symmetry": "E", "allowed_in": "Raman and infrared", "gruneisen_parameter": -1.1, "slope_cm-1_per_GPa": -1.1, "kinetic_energy_and_motion": "Se 37%, Cu 30%, Zn 29%"}, {"frequency_cm-1": 84, "symmetry": "B1", "allowed_in": "Raman", "gruneisen_parameter": 0.0, "slope_cm-1_per_GPa": 0.0, "kinetic_energy_and_motion": "Zn 70%, Se 30%"}, {"frequency_cm-1": 87, "symmetry": "B2", "allowed_in": "Raman and infrared", "gruneisen_parameter": 0.3, "slope_cm-1_per_GPa": 0.5, "kinetic_energy_and_motion": "Cu 49%, Se 27%, Ga 23%"}, {"frequency_cm-1": 96, "symmetry": "E", "allowed_in": "Raman and infrared", "gruneisen_parameter": -0.2, "slope_cm-1_per_GPa": -0.3, "kinetic_energy_and_motion": "Se 38%, Zn 34%, Ga 23%"}, {"frequency_cm-1": 161, "symmetry": "E", "allowed_in": "Raman and infrared", "gruneisen_parameter": 2.1, "slope_cm-1_per_GPa": 5.0, "kinetic_energy_and_motion": "Cu 47%, Zn 32%, Se 16%; stretches Cu–Se"}, {"frequency_cm-1": 177, "symmetry": "B2", "allowed_in": "Raman and infrared", "gruneisen_parameter": 1.9, "slope_cm-1_per_GPa": 5.0, "kinetic_energy_and_motion": "Cu 38%, Se 38%, Ga 15%; stretches Cu–Se"}, {"frequency_cm-1": 180, "symmetry": "A1", "allowed_in": "Raman", "gruneisen_parameter": 1.59, "slope_cm-1_per_GPa": 4.3, "kinetic_energy_and_motion": "Se 100%"}, {"frequency_cm-1": 181, "symmetry": "A2", "allowed_in": "neither Raman nor infrared", "gruneisen_parameter": 1.39, "slope_cm-1_per_GPa": 3.7, "kinetic_energy_and_motion": "Se 100%"}, {"frequency_cm-1": 200, "symmetry": "A1", "allowed_in": "Raman", "gruneisen_parameter": 1.32, "slope_cm-1_per_GPa": 3.9, "kinetic_energy_and_motion": "Se 100%"}, {"frequency_cm-1": 203, "symmetry": "B2", "allowed_in": "Raman and infrared", "gruneisen_parameter": 1.64, "slope_cm-1_per_GPa": 4.9, "kinetic_energy_and_motion": "Zn 67%, Se 31%"}, {"frequency_cm-1": 206, "symmetry": "E", "allowed_in": "Raman and infrared", "gruneisen_parameter": 1.92, "slope_cm-1_per_GPa": 5.9, "kinetic_energy_and_motion": "Se 53%, Zn 40%"}, {"frequency_cm-1": 210, "symmetry": "E", "allowed_in": "Raman and infrared", "gruneisen_parameter": 1.97, "slope_cm-1_per_GPa": 6.1, "kinetic_energy_and_motion": "Se 56%, Zn 43%"}, {"frequency_cm-1": 227, "symmetry": "B1", "allowed_in": "Raman", "gruneisen_parameter": 1.85, "slope_cm-1_per_GPa": 6.2, "kinetic_energy_and_motion": "Se 70%, Zn 30%"}, {"frequency_cm-1": 239, "symmetry": "E", "allowed_in": "Raman and infrared", "gruneisen_parameter": 1.51, "slope_cm-1_per_GPa": 5.3, "kinetic_energy_and_motion": "Ga 54%, Se 46%; stretches Ga–Se"}, {"frequency_cm-1": 242, "symmetry": "B2", "allowed_in": "Raman and infrared", "gruneisen_parameter": 1.5, "slope_cm-1_per_GPa": 5.4, "kinetic_energy_and_motion": "Ga 50%, Se 50%; stretches Ga–Se"}], "bulk_modulus_GPa": 67, "percent_change_of_axes_for_1_percent_of_volume": {"a": 0.34, "c": 0.32}}, "structure": {"cell": {"a": 5.641, "c": 11.197}, "sites": [["Cu", "2a", 0, 0, 0], ["Zn", "4d", 0, 0.5, 0.25], ["Ga", "2b", 0, 0, 0.5], ["Se", "8i", 0.2492, 0.2492, 0.1226]], "relaxed_in": "r²SCAN", "starting_structure": "a calculated one from the Materials Project"}, "ground_state": {"method": "r²SCAN", "program": "dft", "energy_above_hull_meV_per_atom": 4, "magnetic_order": "none"}, "notes_on_the_results": {"notes": ["A separate calculation of its harmonic spectrum, by frozen waves, found no imaginary mode at its own wavevectors."]}, "run_times": {"this_property": ["r²SCAN relaxation in a fixed cell, 5 runs (8 atoms, 200 k-points): from 17 s (1 step) to 36 s (3 steps) on 4 vCPUs (AMD EPYC), summing to 2.0 min.", "r²SCAN DFPT Γ-point phonons with their ground state, 3 runs (8 atoms, 147 k-points): 23 to 26 s each on 16 vCPUs (AMD EPYC), summing to 73 s.", "Together these used 28 vCPU-minutes."]}}